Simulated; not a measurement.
{"formula": "RbTlAs2O6", "space_group": "C2/c", "property": "Bader charges", "method": {"name": "r²SCAN, with Bader's analysis of the density", "program": "our DFT code", "known_error": "In our tests on over 100 crystals, our DFT code's and VASP's mean charges of an element differed by 0.01 e in the median, and by about 0.3 e at most, in perchlorates, where our DFT code's match a calculation with all the electrons."}, "notes": ["Sites are numbered by element in the order of the structure's list, and are given only where an element's atoms differ by 0.05 e or more.", "A Bader charge is not an oxidation state: in a salt it's usually smaller, and in an alloy it also counts how the atoms share the space.", "Our own script averages the atoms' charges, and gives any maximum of the density on a bond between two like atoms of a non-metal or metalloid to those atoms.", "The values leave out spin–orbit coupling.", "The remaining notes are on the crystal's structure and ground state.", "The gap in r²SCAN is typically 20 to 30% too narrow, by our tests."], "structure": {"cell": {"a": 11.689, "b": 12.23, "c": 4.991, "beta": 90.97}, "sites": [["Rb", "4e", 0, 0.1881, 0.25], ["Tl", "4e", 0, 0.605, 0.25], ["As", "8f", 0.2323, 0.083, 0.7133], ["O", "8f", 0.1273, 0.405, 0.2609], ["O", "8f", 0.1441, 0.1831, 0.7723], ["O", "8f", 0.1909, 0.0375, 0.3872]], "relaxed_in": "r²SCAN", "starting_structure": "a calculated one from the Alexandria database"}, "values": {"mean_charges_e": {"Rb": 0.89, "Tl": 0.84, "As": 2.76, "O": -1.21}, "charges_of_unlike_sites_e": {"O1": -1.2, "O2": -1.19, "O3": -1.24}, "mean_basin_volumes_Å3": {"Rb": 25.5, "Tl": 26.8, "As": 8.7, "O": 17.7}}, "ground_state": {"method": "r²SCAN", "program": "our DFT code", "energy_above_hull_meV_per_atom": 25, "magnetic_order": "none"}, "run_times": {"this_property": ["Our DFT code, r²SCAN single point with Bader charges (20 atoms, 135 k-points): 20 s on 16 vCPUs (Intel Xeon)."]}}